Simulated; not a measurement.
{"formula": "Sb8Se3S9", "space_group": "P-1", "property": "lattice thermal conductivity", "of": {"temperature_K": 300}, "method": {"name": "the phonons' Boltzmann equation with three-phonon, four-phonon and isotope scattering, and wave-like tunnelling between branches, on forces from r²SCAN+rVV10", "program": "The DFT code, phono3py 4.13 and FourPhonon 1.3, with our own scripts for the force constants", "known_error": "Our test against measurement left out runs that failed such a check."}, "notes": ["The conductivity is the ordered model's. Scattering by disorder is left out, so the disordered alloy's may be several times lower, above all where it mixes unlike masses.", "An element's sites are numbered in the order in which the structure lists them.", "Wavevectors q are in the reciprocal axes of the conventional cell.", "The values leave out spin–orbit coupling.", "The remaining notes are on the crystal's structure and ground state.", "The gap in r²SCAN+rVV10 is typically 20 to 30% too narrow, by our tests."], "caution": "Some of these results are doubtful; see the notes after them.", "values": {"conductivity_W_per_m_K": null}, "structure": {"cell": {"a": 7.746, "b": 11.295, "c": 12.222, "alpha": 90.31, "beta": 108.35, "gamma": 90}, "sites": [["Sb", "2i", 0.0511, 0.4671, 0.3536], ["Sb", "2i", 0.113, 0.3342, 0.9701], ["Sb", "2i", 0.1396, 0.8228, 0.5312], ["Sb", "2i", 0.2049, 0.96, 0.1508], ["Sb", "2i", 0.3083, 0.0334, 0.8532], ["Sb", "2i", 0.3606, 0.168, 0.473], ["Sb", "2i", 0.3928, 0.6721, 0.0293], ["Sb", "2i", 0.4448, 0.5336, 0.6462], ["Se", "2i", 0.0186, 0.1958, 0.7832], ["Se", "2i", 0.0961, 0.8691, 0.944], ["Se", "2i", 0.2711, 0.3048, 0.2863], ["S", "2i", 0.0633, 0.0613, 0.3783], ["S", "2i", 0.1461, 0.3757, 0.5458], ["S", "2i", 0.187, 0.5591, 0.1204], ["S", "2i", 0.2284, 0.6893, 0.7044], ["S", "2i", 0.3143, 0.4431, 0.8739], ["S", "2i", 0.3492, 0.6203, 0.4515], ["S", "2i", 0.3983, 0.1231, 0.0468], ["S", "2i", 0.4345, 0.9414, 0.6212], ["S", "2i", 0.4776, 0.8063, 0.2051]], "relaxed_in": "r²SCAN+rVV10", "starting_structure": "an ordered model of a disordered alloy, made by putting other elements into a structure from the Materials Project or the Crystallography Open Database and relaxing it with the learned potential PET-OMat"}, "ground_state": {"method": "r²SCAN+rVV10", "program": "dft", "energy_above_hull_meV_per_atom": 4, "magnetic_order": "none"}, "notes_on_the_results": {"notes": ["The conductivity isn't settled, since much of the heat would pass by tunnelling between modes, which this method overestimates in a crystal of weakly bound layers, chains or molecules.", "The solution itself came to 1.06 W/(m K), as a mean over directions. That and the figures below may be far off, and count as no values. The force constants were fitted to the forces in 142 randomly displaced supercells, with Born charges found by perturbation theory with r²SCAN.", "By direction, the solution came to 1.92 W/(m K) along a, 0.81 along b and 0.58 along c, and its principal values are 0.43, 0.81 and 1.92. The lowest lies 2° from the normal to a and b. The lowest isn't settled, since much of it is tunnelling between modes, which this method overestimates across weakly bound layers or chains. The middle principal value, 0.81, may be too high, since 34% of it is tunnelling between modes, which this method overestimates across weakly bound chains or molecules.", "The heat capacity is 1.54 MJ/(m³ K). In displacements as large as classical thermal motion's, the cubic forces are 18% of the harmonic ones. The strongest bonds set that figure, which says little of a loosely held atom. Over all the modes, most of which carry little heat, the phonons' widths are on average 5.5% of their frequencies. Four-phonon collisions make 15% of the scattering of those that carry the heat.", "Half of the heat is carried by phonons below 28 cm⁻¹, and nine tenths below 83, in a spectrum that reaches 333. Half is carried by free paths of over 22 nm, in modes that hold 0.57% of the heat capacity. Half is carried by phonons that are faster than 1.7 km/s, and half by those that live longer than 12 ps. These medians follow whichever modes still carry the heat, so more scattering can raise them.", "By frequency, in steps of 20 cm⁻¹ from zero, the shares of the heat are 29, 47, 9, 5, 4 and 2%, with 5% above 120. By branch, counted from the lowest at each wavevector, the first 6 carry 24, 22, 15, 9, 5 and 1%, and the other 114 together 24%.", "These are the 8 modes with the largest shares of the heat on this mesh of 105 wavevectors, each with its number of equivalent wavevectors, its frequency, speed and lifetime, and their joint share: branch 3 at q = (1/7, 0, 0), ×2, 26 cm⁻¹, 4.0 km/s, 23 ps, 6.2%; branch 3 at q = (1/7, 0, −1/3), ×2, 29 cm⁻¹, 3.2 km/s, 14 ps, 3.4%; branch 2 at q = (0, 1/5, 0), ×2, 14 cm⁻¹, 2.1 km/s, 46 ps, 3.1%; branch 1 at q = (0, 1/5, 0), ×2, 11 cm⁻¹, 1.8 km/s, 56 ps, 2.8%; branch 1 at q = (1/7, 0, 0), ×2, 9 cm⁻¹, 1.7 km/s, 48 ps, 2.4%; branch 2 at q = (1/7, 0, 0), ×2, 15 cm⁻¹, 2.4 km/s, 25 ps, 2.3%; branch 1 at q = (1/7, 0, −1/3), ×2, 17 cm⁻¹, 1.7 km/s, 27 ps, 2.0%; branch 2 at q = (1/7, 0, −1/3), ×2, 19 cm⁻¹, 1.9 km/s, 22 ps, 2.0%. The modes nearest Γ also stand for the longer waves that the mesh misses, so their shares, and those of the lowest frequencies, depend on the mesh.", "It would be 14% higher without four-phonon scattering, the same with one isotope of each element, and the same by relaxation times, which treat every collision as resisting the flow. Tunnelling between modes gives 31% of it, or 0.33 W/(m K), which is left out of the shares of the heat above. Our own correction for the longest sound waves, which phono3py's mesh samples poorly, gives 13% of the conductivity. In grains of 100 nm, whose walls scatter every phonon, it is 0.89 W/(m K), or 84% as much. Of the heat in those grains, tunnelling aside, half is carried below 30 cm⁻¹ and nine tenths below 90, and the lowest three branches carry 54%. Tunnelling isn't calculated again for the mean values without four-phonon scattering, with one isotope of each element and in grains, but is held at 0.33 W/(m K).", "By the fitted force constants, the lowest optical mode at Γ is 22 cm⁻¹, moving the atoms mostly along a, with 74% of its kinetic energy on Sb (14% on Sb1 and 14% on Sb8), 14% on S and 13% on Se; and the lowest mode of the waves that double the cell, at q = (0, 0, 1/2), is 15 cm⁻¹, moving the atoms mostly along a, with 67% of its kinetic energy on Sb (19% on Sb5 and 19% on Sb4), 19% on Se and 14% on S. Under 40 cm⁻¹ the fit can be off by tens of cm⁻¹, and can hide a weak instability.", "At 300 K its phonons are strongly damped. Heat then also shifts their frequencies, which is left out, and can change the value by a third or more.", "A separate calculation of its harmonic spectrum, by frozen waves, found no imaginary mode at its own wavevectors."]}, "run_times": {"this_property": ["Drawing of randomly displaced supercells: 8 s on 4 vCPUs (Intel Xeon).", "r²SCAN+rVV10 single point, 146 runs: from 16 s (160 atoms, 1 k-point) to 5.6 min (200 atoms, 4 k-points) on 16 vCPUs, summing to 2.4 h.", "r²SCAN DFPT permittivity and Born charges with their ground state (40 atoms, 24 k-points, further k-points of its own for the field's response): 9.4 min on 16 vCPUs (AMD EPYC).", "phono3py and FourPhonon, phonon Boltzmann transport with three-phonon scattering and randomly sampled four-phonon processes, after a fit of force constants to given forces (40 atoms, 105 three-phonon q-points): 53 min on 16 vCPUs (AMD EPYC).", "Together these used 55 vCPU-hours."]}}